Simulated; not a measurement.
{"formula": "Co2Al9", "space_group": "P2_1/c", "property": "vacancy", "of": {"defect": "Al vacancy", "site": ["Al", "2a", 0, 0, 0], "charge": 0}, "method": {"name": "r²SCAN supercell, relaxed in a fixed cell", "program": "dft", "known_error": "In 25 pure metals the vacancy's energy was 0.3 eV from the measured one on average and up to 1.1 eV off; no alloy or metallic compound was checked, and of magnetic compounds only two oxides, whose O vacancies were 0.3 and 0.9 eV too high."}, "notes": ["It is in a supercell of 88 atoms that repeats every 11.8 Å.", "In the compound the chemical potential of Al is at most its element's, and wherever it is lower, the vacancy costs less by as much.", "An element's sites are numbered in the order in which the structure lists them."], "structure": {"cell": {"a": 6.144, "b": 6.234, "c": 8.472, "beta": 95.1}, "sites": [["Co", "4e", 0.2636, 0.1178, 0.8335], ["Al", "2a", 0, 0, 0], ["Al", "4e", 0.0874, 0.7101, 0.2297], ["Al", "4e", 0.2159, 0.1142, 0.5435], ["Al", "4e", 0.3905, 0.6916, 0.4972], ["Al", "4e", 0.4068, 0.0362, 0.2671]], "relaxed_in": "r²SCAN", "starting_structure": "a calculated one from the Materials Project"}, "values": {"formation_energy_with_its_atom_put_in_its_element_eV": 1.39, "the_same_with_no_atom_moved_eV": 1.94, "element_as": "fcc Al (space group Fm-3m)", "change_of_net_moment_muB": 0.0}, "ground_state": {"method": "r²SCAN", "program": "dft", "energy_above_hull_meV_per_atom": 0, "magnetic_order": "none"}, "notes_on_the_results": {"notes": ["Of the sites that DFT relaxed, the cheapest is Al1.", "Relaxing moves the nearest atoms: 2 Co by 0.13 Å outwards on average; 8 Al by 0.16 Å inwards on average.", "A learned potential (PET-OMat) gave DFT its first guesses, and found no other low minimum by pushing the atoms around this vacancy. Also relaxed: Al4, 0.35 eV higher (its largest move is Al's 0.26 Å); Al3 from the undistorted crystal, 0.54 eV higher (its largest move is Al's 0.45 Å); Al2, 0.57 eV higher (its largest move is Al's 0.48 Å); Al5, 0.63 eV higher."]}, "run_times": {"this_property": ["The learned potential PET-OMat, relaxations of a supercell with a vacancy (87 atoms, 5 defect positions): 77 s on 16 vCPUs (AMD EPYC).", "r²SCAN relaxation in a fixed cell, 8 runs (16 k-points): from 1.7 min (87 atoms, 3 steps) to 15 min (87 atoms, 6 steps) on 16 vCPUs (AMD EPYC), summing to 54 min.", "r²SCAN single point, 21 runs: from 33 s (87 atoms, 16 k-points) to 15 min (87 atoms, 16 k-points, spin-polarised) on 16 vCPUs (AMD EPYC), summing to 2.0 h.", "r²SCAN single point (22 atoms, 64 k-points): 23 s on 4 vCPUs (Intel Xeon).", "Together these used 47 vCPU-hours.", "Its runs, timed or not, include those on the perfect crystal, but not any shared ones behind its element's energy."]}}